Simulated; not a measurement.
{"formula": "SrRhGe", "space_group": "P2_13", "property": "relaxed structure and formation energy", "method": {"name": "r²SCAN", "program": "dft", "known_error": "On alloys and other crystals with few anions or none in our tests, it missed measured formation enthalpies by 0.05 eV per atom and volumes by 1.5% on average. Its competing phases and elements may have used any of our builds. Put on one zero, their energies agreed within 0.13 meV per atom in nine of ten, but about one magnetic run in fifty ended in another state."}, "notes": ["A learned potential took the relaxation's first steps, and DFT finished it. No distortion of lower symmetry was looked for, except any that an order of spins or orbitals brings, so the crystal may be unstable against one.", "The hull is built from a list of measured and predicted phases of these elements, in the same method. Most of those were relaxed by a learned potential and then loosely by DFT, which in a few left the potential's cell as it was.", "In our tests the cohesive energies of 22 transition metals missed by 0.4 eV per atom on average, and a compound carries its elements' errors in proportion.", "The states at the Fermi level are averaged over about 0.1 eV.", "The formation energy is relative to fcc Sr (ferromagnetic in r²SCAN, unlike the real metal; the moments lower that metal by about 8 meV per Sr atom), fcc Rh and diamond Ge."], "values": {"formation_energy_eV_per_atom": -0.71, "energy_above_hull_meV_per_atom": 49, "cohesive_energy_eV_per_atom": 4.41, "band_gap_eV": 0.0, "states_at_fermi_level_per_eV_per_atom": 0.8, "unenhanced_sommerfeld_coefficient_mJ_per_K2_per_mol_of_atoms": 1.89, "density_g_per_cm3": 6.12, "volume_Å3_per_atom": 23.79, "magnetic_order": "none", "dimensions_of_bonding": 3, "is_polar": false, "nearest_neighbours_Å": {"Rh–Ge": 2.38, "Sr–Rh": 3.09}, "neighbours": {"Sr": "4 Rh (1 at 3.09 and 3 at 3.31 Å) and 4 Ge (1 at 3.43 and 3 at 3.45 Å) [3 more Ge at 3.64 Å]", "Rh": "3 Ge at 2.38 Å and 4 Sr (1 at 3.09 and 3 at 3.31 Å)", "Ge": "3 Rh at 2.38 Å and 4 Sr (1 at 3.43 and 3 at 3.45 Å) [3 more Sr at 3.64 Å]"}, "lowest_mixture_of_other_formulas": [{"formula": "Sr3Rh2Ge2", "space_group": "Pbcm", "share_of_atoms": 0.583, "formation_energy_eV_per_atom": -0.676, "structure_is_from": "Alexandria"}, {"formula": "SrRh2Ge2", "space_group": "I4/mmm", "share_of_atoms": 0.417, "formation_energy_eV_per_atom": -0.85, "structure_is_from": "the Materials Project"}], "energy_above_that_mixture_meV_per_atom": 39}, "structure": {"cell": {"a": 6.585}, "sites": [["Sr", "4a", 0.1075, 0.1075, 0.1075], ["Rh", "4a", 0.8368, 0.8368, 0.8368], ["Ge", "4a", 0.4084, 0.4084, 0.4084]], "relaxed_in": "r²SCAN", "before_relaxation": {"source": "a calculated one from the Alexandria database", "space_group": "P2_13", "cell": {"a": 6.633}, "sites": [["Sr", "4a", 0.1078, 0.1078, 0.1078], ["Rh", "4a", 0.8351, 0.8351, 0.8351], ["Ge", "4a", 0.4094, 0.4094, 0.4094]]}}, "notes_on_the_results": {"notes": ["The crystal lies 49 meV per atom above another structure of this formula, one from OQMD in space group P4/nmm. That structure has a formation energy of −0.758 eV per atom and 25.2 Å³ per atom, and is listed with 6 atoms in its primitive cell. On its own mesh of k-points, that structure's gap is zero in r²SCAN.", "No lower state came from starting with parallel or opposed spins."]}, "run_times": {"relaxation_and_ground_state": ["The learned potential PET-MAD, first guess at the structure, which DFT may not use (12 atoms): 10 s on 4 vCPUs (Intel Xeon).", "r²SCAN single point, 7 runs (12 atoms): from 10 s (128 k-points, light settings) to 46 s (432 k-points) on 4 vCPUs (Intel Xeon), summing to 2.9 min.", "r²SCAN single point, 5 runs (spin-polarised, light settings): from 21 s (12 atoms, 108 k-points) to 40 s (24 atoms, 64 k-points) on 16 vCPUs (Intel Xeon), summing to 2.5 min.", "r²SCAN relaxation (12 atoms, 128 k-points, 5 steps): 18 s on 16 vCPUs (Intel Xeon).", "r²SCAN single point with band energies (12 atoms, 250 k-points, bands at 58 k-points): 23 s on 16 vCPUs (Intel Xeon).", "Together these used 63 vCPU-minutes."]}}